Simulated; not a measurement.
{"formula": "Ba2Bi2O5", "space_group": "P4/mmm", "property": "Seebeck coefficient against doping and temperature", "of": {"carriers": "electrons"}, "method": {"name": "Boltzmann equation at a constant relaxation time, on HSE06's bands with spin–orbit coupling, as our own script fitted them to its levels and r²SCAN's", "program": "The DFT code and BoltzTraP2 26.3.1", "known_error": "In our tests on five undoped semimetals at 300 K, it had the wrong sign in two, and missed the measured coefficients by 8 to 79 μV/K, while it gave another, Fe₂VAl, a false gap of about 1 eV. In later tests with the DFT code on ScAs and WSi₂, whose bands overlap by over 1 eV, it had the right signs, and missed their small coefficients by up to 7 μV/K. Our only test on a doped crystal whose bands overlap by over 0.1 eV in r²SCAN was Cu₃SbSe₄, which is really a semiconductor, and there it missed measured coefficients by up to 370 μV/K."}, "notes": ["BoltzTraP2 interpolated the bands from 536 k-points that symmetry leaves distinct, and misses further points near the edges by about 1 meV.", "Each mass is that of one parabolic band with as many electrons and the same conductivity or Seebeck coefficient. Those are of the electrons alone, and count the undoped crystal's own among them.", "The values without an axis are for grains of all orientations side by side.", "While one sign of carrier conducts, the coefficient depends on how the relaxation time changes with energy, and not on its length. The second set of values has scattering in proportion to the density of states, which in doped crystals missed measurements by more, nearly always falling short, and sometimes had the wrong sign. Among undoped semimetals it had the measured sign in CoSi, NbP, NbAs, TaAs and ScAs, but on r²SCAN's bands not in Fe₂VAl.", "Doping only moves the Fermi level in the static crystal's bands, which is crude at 10²¹ per cm³. Phonon drag and polarons are left out, and whether the crystal can be so doped or so heated isn't calculated."], "caution": "Some of these results are doubtful; see the notes after them.", "structure": {"cell": {"a": 4.553, "c": 7.835}, "sites": [["Ba", "1a", 0, 0, 0], ["Ba", "1b", 0, 0, 0.5], ["Bi", "2h", 0.5, 0.5, 0.2677], ["O", "1c", 0.5, 0.5, 0], ["O", "4i", 0, 0.5, 0.263]], "relaxed_in": "r²SCAN", "starting_structure": "a calculated one from the Open Quantum Materials Database"}, "values": {"net_doping_per_cm3": [1e+18, 1e+19, 1e+20, 1e+21], "seebeck_coefficient_microvolt_per_K": {"300 K": [-24, -27, -44, -20], "600 K": [-34, -37, -65, -39], "900 K": [-39, -42, -70, -57]}, "seebeck_coefficient_with_scattering_by_density_of_states_microvolt_per_K": {"300 K": [-16, -19, -34, -13], "600 K": [-2, -6, -32, -22], "900 K": [9, 6, -17, -29]}, "seebeck_coefficient_by_axis_microvolt_per_K": {"a": {"300 K": [6, 3, -24, -15], "600 K": [13, 9, -26, -31], "900 K": [18, 15, -17, -44]}, "c": {"300 K": [-111, -106, -76, -24], "600 K": [-166, -163, -131, -46], "900 K": [-196, -193, -166, -67]}}, "conductivity_over_relaxation_time_1e18_per_ohm_m_s": {"300 K": [12, 12, 16, 74], "600 K": [15, 15, 18, 73], "900 K": [19, 19, 22, 71]}, "conductivity_over_relaxation_time_by_axis_1e18_per_ohm_m_s": {"a": {"300 K": [13, 13, 14, 51], "600 K": [17, 17, 17, 50], "900 K": [21, 21, 21, 49]}, "c": {"300 K": [9.1, 9.8, 18, 120], "600 K": [12, 12, 20, 120], "900 K": [15, 16, 23, 120]}}, "undoped_seebeck_coefficient_microvolt_per_K": {"300 K": -23, "600 K": -33, "900 K": -39}, "undoped_seebeck_coefficient_with_scattering_by_density_of_states_microvolt_per_K": {"300 K": -15, "600 K": -2, "900 K": 9}, "undoped_seebeck_coefficient_by_axis_microvolt_per_K": {"a": {"300 K": 6, "600 K": 14, "900 K": 18}, "c": {"300 K": -111, "600 K": -167, "900 K": -196}}, "undoped_conductivity_over_relaxation_time_1e18_per_ohm_m_s": {"300 K": 12, "600 K": 15, "900 K": 19}, "undoped_conductivity_over_relaxation_time_by_axis_1e18_per_ohm_m_s": {"a": {"300 K": 13, "600 K": 17, "900 K": 21}, "c": {"300 K": 9.0, "600 K": 12, "900 K": 15}}, "undoped_carriers_of_each_sign_per_cm3": {"300 K": 5.8e+19, "600 K": 7.9e+19, "900 K": 1.1e+20}, "fermi_level_above_the_conduction_band_bottom_eV": {"300 K": [0.08, 0.08, 0.13, 0.46], "600 K": [0.07, 0.08, 0.13, 0.45], "900 K": [0.07, 0.07, 0.12, 0.45]}, "conductivity_mass_in_electron_masses": {"300 K": [0.25, 0.25, 0.26, 0.38], "600 K": [0.27, 0.27, 0.28, 0.39], "900 K": [0.29, 0.29, 0.3, 0.4]}, "seebeck_mass_in_electron_masses": {"300 K": [0.64, 0.64, 0.65, 0.66], "600 K": [0.65, 0.65, 0.66, 0.66], "900 K": [0.67, 0.67, 0.67, 0.65]}, "highest_power_factor_over_relaxation_time_1e10_W_per_m_K2_s": {"300 K": 5.3, "600 K": 17, "900 K": 28}, "doping_at_that_power_factor_per_cm3": {"300 K": 3e+20, "600 K": 4e+20, "900 K": 5e+20}, "seebeck_coefficient_at_that_power_factor_microvolt_per_K": {"300 K": -42, "600 K": -66, "900 K": -80}, "overlap_of_these_bands_eV": 0.2}, "ground_state": {"method": "r²SCAN", "program": "dft", "energy_above_hull_meV_per_atom": 94, "magnetic_order": "none"}, "notes_on_the_results": {"notes": ["The bands are r²SCAN's, corrected by a fit to HSE06's own levels at 49 k-points. Near the edges the fit misses a point that is left out of it by about 1 meV, on average.", "The bands have an overlap of 0.20 eV, against an overlap of 0.47 eV in r²SCAN with spin–orbit coupling. A narrow gap or an overlap can change much with the method, and these results with it.", "Within 0.3 eV of their bottom, the conduction bands have minima at a point near k = (0.33, 0.33, 0) (4 valleys). Here k is in the reciprocal axes of the conventional cell. Valleys with a barrier of under 15 meV between them count as one.", "If the real crystal has a gap, even HSE06 may leave it too narrow or closed, since the structure was relaxed without one, which can move the bonds that set it.", "The undoped crystal's own electrons and holes change the coefficient by 10 μV/K or more up to 10²⁰ per cm³ at 300 K, up to 10²⁰ at 600 K and up to 10²⁰ at 900 K, and the second set's often at heavier doping and lower temperature too. Those values hang on the overlap, and on giving electrons and holes the same relaxation time.", "The undoped values hang on the overlap, and the coefficient above all on the assumption that electrons and holes have the same relaxation time. At 900 K the two sets disagree even in its sign, so the bands alone don't settle it.", "The highest power factor is sought among the dopings of 10¹⁷ to 10²¹ per cm³ that give the coefficient the carriers' own sign, and leave the Fermi level within 0.5 eV of the overlap. At 300, 600 and 900 K its coefficient is under 100 μV/K in size, so the carriers' own conduction of heat would leave a poor thermoelectric.", "The remaining notes are on the crystal's structure and ground state.", "The crystal lies 94 meV per atom above another structure of this formula, one from our own calculations in space group P2_1/m.", "Another structure of this formula, one from the Materials Project in space group P2_1/c, lies 92 meV per atom below the crystal.", "The ground state's bands, in r²SCAN, touch or overlap only slightly, and that functional can close a real gap."]}, "run_times": {"this_property": ["r²SCAN+SOC single point with band energies, 9 runs (9 atoms, 384 k-points): from 13 s (bands at 117 k-points) to 44 s (bands at 124 k-points) on 16 vCPUs, summing to 3.6 min.", "Gaussian-process model of a hybrid's correction to the bands, 3 runs: 1 s each on 4 vCPUs (Intel Xeon), summing to 3 s.", "HSE06+SOC single point with band energies, 2 runs (9 atoms, 32 k-points, light settings): 81 s (bands at 22 k-points) and 85 s (bands at 17 k-points) on 16 vCPUs (Intel Xeon).", "BoltzTraP2, band interpolation and Boltzmann transport (9 atoms, 2 bands, 536 irreducible k-points): 10 s on 4 vCPUs (Intel Xeon).", "BoltzTraP2, band interpolation and search for valleys (9 atoms, 2 bands, 536 irreducible k-points): 10 s on 4 vCPUs (Intel Xeon).", "Together these used 1.7 vCPU-hours."]}}